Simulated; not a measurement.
{"formula": "CaLaMo2O8", "space_group": "I-4", "property": "magnetic ground state among collinear orders", "method": {"name": "r²SCAN+U (U = 2.7 eV on Mo)", "program": "dft", "known_error": "On oxides and halides with a U in our tests, it told rightly whether a magnet has a net moment or is an antiferromagnet in 158 of 184, missed measured ordered moments by 0.3 μB on average, and gave an order to 10 of 11 that really have none. Its competing phases and elements may have used one too. Put on one zero, their energies agreed within 0.13 meV per atom in nine of ten, but about one magnetic run in fifty ended in another state."}, "notes": ["The moments are spins alone, and a site's is that within a sphere whose radius is about 0.4 of its atom's shortest bond. That holds only a third to three quarters of a 4d or 5d ion's spin.", "A label such as Mo2 counts that element's sites, in the structure's order.", "The gap in r²SCAN+U may be too narrow, but a U on Mo or W can also open a gap in a crystal that is really a metal.", "A U can give moments to a compound with one d electron that really has none, as it does the metal SrVO₃, and VO₂, whose ions really pair."], "caution": "Some of these results are doubtful; see the notes after them.", "values": {"magnetic_order": "antiferromagnetic", "kind_of_order_is_decided_in_this_method": true, "net_moment_μB_per_formula_unit": 0.0, "site_moments_μB": {"Mo2": [0.46, -0.46]}, "list_of_orders": [{"order": "the ground state's order (spins opposed in half of the Mo2–Mo2 pairs at 5.32 Å and half at 6.89 Å)", "energy_meV_per_magnetic_atom": -1.1}, {"order": "parallel spins", "energy_meV_per_magnetic_atom": 0}, {"order": "spins opposed in none of the Mo2–Mo2 pairs at 5.32 Å and all at 6.89 Å", "energy_meV_per_magnetic_atom": 0.3}, {"order": "spins opposed in all of the Mo2–Mo2 pairs at 5.32 Å and half at 6.89 Å", "energy_meV_per_magnetic_atom": 0.4}]}, "structure": {"cell": {"a": 5.324, "c": 11.545}, "sites": [["Ca", "2a", 0, 0, 0], ["La", "2c", 0, 0.5, 0.25], ["Mo", "2b", 0, 0, 0.5], ["Mo", "2d", 0, 0.5, 0.75], ["O", "8g", 0.159, 0.2338, 0.4182], ["O", "8g", 0.1558, 0.7547, 0.8316]], "relaxed_in": "r²SCAN+U (U = 2.7 eV on Mo)", "starting_structure": "a calculated one from the Alexandria database"}, "ground_state": {"method": "r²SCAN+U", "program": "dft", "energy_above_hull_meV_per_atom": 30}, "notes_on_the_results": {"notes": ["By their coarse meshes of k-points, the list's energies can be several meV off.", "Spins are opposed in half of the Mo2–Mo2 pairs at 5.32 Å and in half at 6.89 Å. The spins form alternating (101) layers, 4.8 Å apart.", "This is the lowest state found from five collinear starts. The list's distances and energies, per magnetic atom, are from rougher runs with fewer k-points, on the structure relaxed from parallel spins. With the full k-points, and relaxed only where that promised a gain, this state lies 1.1 meV per magnetic atom below parallel spins. Relaxing this order promised next to no gain, so its structure is the one to which the parallel start relaxed. The list leaves out the state without moments, which lies at +603. The atoms that count as magnetic here are half of the Mo.", "The electrons with a U may settle in several states, and this is the lowest that a search found in this cell."]}}